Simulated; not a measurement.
{"title": "HF breaking the Si–Ge back bond of (*Ge)₂(*SiH)SiF, on Si(100)-(2×1), with one H on each dimer atom", "sort": "cleavage of a back bond", "process": "chemical etching, by neutral molecules or atoms in a vacuum, with no ions, light or solvent", "equation": "(*Ge)₂(*SiH)SiF + HF(g) → (*Ge)(*SiH)SiF₂ + *GeH", "notation": "A star marks an atom that is bound to the rest of the solid, a dot a dangling bond, and (g) one molecule or atom in the gas.", "surface": "Si(100)-(2×1), with one H on each dimer atom. Ge took the place of two of the Si atoms that bind the reacting atom to the solid. On the reacting Si atom, F took the place of H.", "molecules": ["HF, hydrogen fluoride"], "series": [{"series": "A molecule breaks one of a surface atom's bonds (the etchant: HF; the surface: Si(100)-(2×1), with one H on each dimer atom; the site: 1; the bond: to *Ge (a back bond); the atom's end groups: F; the atom's bonds to the solid: 3; the atom's replaced neighbours: 2 Ge)", "what_changes": "the proton's relay", "here": "none"}, {"series": "A molecule breaks one of a surface atom's bonds (the etchant: HF; the proton's relay: none; the surface: Si(100)-(2×1), with one H on each dimer atom; the site: 1; the atom's end groups: F; the atom's bonds to the solid: 3; the atom's replaced neighbours: 2 Ge; the kind of bond: one to the solid)", "what_changes": "the bond", "here": "to *Ge (a back bond)"}, {"series": "A molecule breaks one of a surface atom's bonds (the etchant: HF; the proton's relay: none; the surface: Si(100)-(2×1), with one H on each dimer atom; the site: 1; the atom's end groups: F; the atom's bonds to the solid: 3; the kind of bond: one to the solid)", "what_changes": "the atom's replaced neighbours, and where an atom has unlike bonds the one that breaks", "here": "2 Ge, bond to *Ge (a back bond)"}], "method": {"slab": "The slab was cut from the bulk crystal, with 7 atomic layers and an H-capped back. The lowest 2 layers and their H are held. For this record DFT relaxed all but the 32 held atoms of the slab's 80 (Ge₂Si₅₄H₂₃F), in a periodic cell of 10.87 by 10.87 Å at 90° (1.18 nm²) that is 25 Å high.", "dft": "Plane-wave PAW DFT, with a cutoff of 570 eV (around which the plane waves fade out), a 2×2 mesh of k-points shifted from Γ by 0.5 and 0.5 of a step, Gaussian smearing of 0.01 eV and a dipole correction. Each gas is one molecule in a box, at the same cutoff. Structures were converged on r²SCAN+rVV10's own forces, to 0.03 eV/Å unless a doubt says otherwise, by our optimiser, in which a learned potential only chooses the next point. Each energy is then a single point with a search for lower electronic states, magnetic ones included. The values in HSE06-D3(BJ), rev-vdW-DF2, RPBE and ωB97M-V are such single points on r²SCAN+rVV10's structures, and not those methods' own minima or saddles. RPBE has no dispersion term, so can put a state that dispersion binds, as it does a large adsorbed molecule, far too high.", "search": "Paths were searched with the potential PET-MAD (PET-MAD-S 1.6, learned from r²SCAN without spin), with D3(BJ) added. From 2 choices of reacting atoms it relaxed 96 poses with the bonds half made, tried to climb from 2 of them to saddles, and drove the bonds from 10 other starts, and found 12 paths, repeats included. 2 of the lowest paths were then tried in DFT. The record gives one that runs downhill from the gas if there is one, and otherwise the lowest, preferring those without side reactions. Each saddle has a negative curvature in DFT, and was followed down on both sides. A lower path, or another reaction altogether, may exist. Any barrier between the gas and the path's start wasn't searched for in DFT. Beside those counts, a second search from 22 new starts, with another learned potential, offered DFT one further path. The lowest product was also sought by a second search, from new starts.", "clusters": "A value “on a cluster” is the slab's in ωB97M-V, plus the named method's less ωB97M-V's on H16F2Ge2Si7, which is cut from each structure around the reacting atoms, with H on its 12 cut bonds. A gas is its own cluster. Those runs are the DFT code's, all-electron and scalar-relativistic, with the functionals in x2c-TZVPPall with added diffuse functions, and with no counterpoise correction. CCSD(T) is on restricted Hartree–Fock orbitals, with a frozen core and frozen natural orbitals, in x2c-TZVPPall, and MP2 adds the step to x2c-QZVPPall with diffuse functions, without extrapolating. Whatever the cluster leaves out, such as most of a molecule's binding by dispersion, stays the hybrid's. As a test of the cut, the change from r²SCAN+rVV10 to ωB97M-V in the barrier differs by 0.01 eV between cluster and slab, or 1% of that value.", "zero_point_terms": "They are harmonic, from the vibrations of 12 atoms at and around the reacting bonds, with all the others held.", "warnings": "The optimiser's points go through the program's interface for dynamics, which can warn of a trajectory's energy whenever the search jumps to an unrelated structure. A real change of electronic state at a given structure shows against its single point, and is then listed as a doubt."}, "known_errors": ["Where 17 saddles from the same search were set against experiments, mostly for small molecules on silicon and metals, r²SCAN+rVV10's energy from the gas was off by 0.38 eV on average (70% of their mean size), and too low in 16. Against seven measured activation energies of eliminations from silanes, halodisilanes and germanes in the gas, r²SCAN+rVV10 with zero-point terms was off by 0.18 eV on average (8%), and missed our mark on the changes between like reactions (0.28 eV off, or about 100% of their mean size). On those molecules ωB97M-V (7%) and CCSD(T) (5%) met our marks. The highest step of one atom's removal didn't predict the measured activation energies of eight whole etches of Si and SiO₂, and missed our mark. Three of those, all by halogens or their atoms, had a stage for which no path to a stable product was found, and the other five were off by 0.8 eV on average (about 80%).", "In a random 44 steps with a whole barrier, a harder search from another seed moved that by a mean 0.04 eV (3%), and lowered no highest saddle by over 0.05 eV, but in two it found only a barrier 0.3 or 0.5 eV (5 or 48%) higher. Of eight with a partial or stray path, it lowered one by 1.05 eV (75% of those barriers' mean). Of 11 with no barrier, it gave a saddle in one. ", "Energies are electronic ones, extrapolated to no smearing, with no zero-point, thermal or entropy terms and no spin–orbit coupling. They hold for this slab and coverage, and the slab's size wasn't varied for this case."], "doubts": ["This is the flat monohydride, whereas a wafer that was last cleaned in HF is rougher and richer in H."], "reacting_bonds": {"mechanism_searched": "The reacting Si atom gains F, and the Ge atom from which it parts gains H.", "site_and_mechanism": "directly", "bonds_to_form": ["Si49–F81", "Ge48–H82"], "bonds_to_break": ["F81–H82", "Si49–Ge48"]}, "outcome": "One saddle was found on the path.", "values": [{"quantity": "barrier", "definition": "The energy of the saddle less that of the path's start.", "eV": {"r²SCAN+rVV10": 1.47, "CCSD(T) on a cluster": 1.78, "HSE06-D3(BJ)": 1.62, "rev-vdW-DF2": 1.42, "RPBE": 1.52, "ωB97M-V": 1.67}, "agreement": "The slab's 4 methods with dispersion span 0.25 eV, or 17% of r²SCAN+rVV10's value.", "zero_point_term_to_add_eV": {"r²SCAN+rVV10": -0.11}}, {"quantity": "saddle's energy from the gas", "definition": "The energy of the saddle less that of the reactants apart. It's negative where the saddle lies below the gas's level.", "eV": {"r²SCAN+rVV10": 1.1, "CCSD(T) on a cluster": 1.45, "HSE06-D3(BJ)": 1.31, "rev-vdW-DF2": 1.09, "RPBE": 1.46, "ωB97M-V": 1.3}, "agreement": "The slab's 4 methods with dispersion agree on the sign, and span 0.22 eV, or 20% of r²SCAN+rVV10's value. RPBE, without dispersion, has the same sign as r²SCAN+rVV10.", "zero_point_term_to_add_eV": {"r²SCAN+rVV10": -0.04}}, {"quantity": "reverse barrier", "definition": "The energy of the saddle less that of the path's end.", "eV": {"r²SCAN+rVV10": 1.86, "CCSD(T) on a cluster": 2.09, "HSE06-D3(BJ)": 1.84, "rev-vdW-DF2": 1.72, "RPBE": 1.7, "ωB97M-V": 2.03}, "agreement": "The slab's 4 methods with dispersion span 0.31 eV, or 17% of r²SCAN+rVV10's value.", "zero_point_term_to_add_eV": {"r²SCAN+rVV10": -0.06}}, {"quantity": "adsorption energy", "definition": "The energy of the path's start less that of the reactants apart. It's negative where the gas binds, before it reacts. Only places near the reacting sites were searched.", "eV": {"r²SCAN+rVV10": -0.37, "CCSD(T) on a cluster": -0.33, "HSE06-D3(BJ)": -0.32, "rev-vdW-DF2": -0.33, "RPBE": -0.07, "ωB97M-V": -0.36}, "agreement": "The slab's 4 methods with dispersion agree on the sign, and span 0.05 eV, or 14% of r²SCAN+rVV10's value. RPBE, without dispersion, has the same sign as r²SCAN+rVV10.", "zero_point_term_to_add_eV": {"r²SCAN+rVV10": 0.07}}, {"quantity": "reaction energy", "definition": "The energy of the path's end less that of the reactants apart. It's negative where the step releases energy. The product is the minimum in which this path ends, and may not be the lowest.", "eV": {"r²SCAN+rVV10": -0.76, "CCSD(T) on a cluster": -0.64, "HSE06-D3(BJ)": -0.53, "rev-vdW-DF2": -0.63, "RPBE": -0.24, "ωB97M-V": -0.73}, "agreement": "The slab's 4 methods with dispersion agree on the sign, and span 0.23 eV, or 30% of r²SCAN+rVV10's value. RPBE, without dispersion, has the same sign as r²SCAN+rVV10.", "zero_point_term_to_add_eV": {"r²SCAN+rVV10": 0.01}}], "rate_constants": {"about": "log₁₀ of rates in s⁻¹ over one saddle at one site, by harmonic transition-state theory. Each takes its method's energies, and r²SCAN+rVV10's quantum vibrations of the atoms that the zero-point terms cover, with those under 50 cm⁻¹ raised to that. The spread is that of the methods with dispersion. It isn't the whole error, since tunnelling, other paths, anharmonic motion and the other atoms' entropy are left out. None is given where a barrier is too low for the theory, or from a molecule that the method binds by under 3kT. They haven't been checked against measurements, and aren't rates of growth or etching.", "tables": [{"of": "From the gas over the saddle. It's for a free site and an ideal gas at 1 Torr, and holds while adsorbed molecules mostly desorb again. None is given where they would mostly fill the site.", "rates": [{"celsius": 25, "log10_per_second": {"r²SCAN+rVV10": -14.6, "CCSD(T) on a cluster": -20.7, "HSE06-D3(BJ)": -18.2, "rev-vdW-DF2": -14.6, "RPBE": -20.7, "ωB97M-V": -18.1}, "spread_in_decades": 6.1}, {"celsius": 250, "log10_per_second": {"r²SCAN+rVV10": -7.1, "CCSD(T) on a cluster": -10.5, "HSE06-D3(BJ)": -9.1, "rev-vdW-DF2": -7.0, "RPBE": -10.6, "ωB97M-V": -9.1}, "spread_in_decades": 3.5}, {"celsius": 600, "log10_per_second": {"r²SCAN+rVV10": -3.0, "CCSD(T) on a cluster": -5.0, "HSE06-D3(BJ)": -4.2, "rev-vdW-DF2": -2.9, "RPBE": -5.0, "ωB97M-V": -4.2}, "spread_in_decades": 2.1}]}, {"of": "From the path's start over the saddle. The molecule can desorb instead, so this doesn't rank gases by how readily they react.", "rates": [{"celsius": 25, "log10_per_second": {"r²SCAN+rVV10": -10.8, "CCSD(T) on a cluster": -16.1, "HSE06-D3(BJ)": -13.4, "rev-vdW-DF2": -10.0, "RPBE": null, "ωB97M-V": -14.1}, "spread_in_decades": 6.1}, {"celsius": 250, "log10_per_second": {"r²SCAN+rVV10": -1.0, "CCSD(T) on a cluster": -4.0, "HSE06-D3(BJ)": -2.4, "rev-vdW-DF2": -0.5, "RPBE": null, "ωB97M-V": -2.8}, "spread_in_decades": 3.5}, {"celsius": 600, "log10_per_second": {"r²SCAN+rVV10": 4.3, "CCSD(T) on a cluster": 2.5, "HSE06-D3(BJ)": 3.4, "rev-vdW-DF2": 4.6, "RPBE": null, "ωB97M-V": 3.2}, "spread_in_decades": 2.1}]}, {"of": "Backwards from the path's end over the saddle.", "rates": [{"celsius": 25, "log10_per_second": {"r²SCAN+rVV10": -17.7, "CCSD(T) on a cluster": -21.7, "HSE06-D3(BJ)": -17.4, "rev-vdW-DF2": -15.4, "RPBE": -15.0, "ωB97M-V": -20.7}, "spread_in_decades": 6.3}, {"celsius": 250, "log10_per_second": {"r²SCAN+rVV10": -4.4, "CCSD(T) on a cluster": -6.7, "HSE06-D3(BJ)": -4.2, "rev-vdW-DF2": -3.1, "RPBE": -2.9, "ωB97M-V": -6.1}, "spread_in_decades": 3.6}, {"celsius": 600, "log10_per_second": {"r²SCAN+rVV10": 2.6, "CCSD(T) on a cluster": 1.3, "HSE06-D3(BJ)": 2.8, "rev-vdW-DF2": 3.4, "RPBE": 3.6, "ωB97M-V": 1.6}, "spread_in_decades": 2.1}]}]}, "notes": ["A separate search over sites and conformers found no product of this equation alone that lies more than 0.05 eV below this path's."], "states": {"about": "All of these are r²SCAN+rVV10's, unless a key names another method. An atom's number is its place in the cell, and a bonded neighbour is any atom within about 1.3 times the sum of the covalent radii, which at a saddle can be a mere contact. Energies count from the surface before the step, with any arriving gas far away. An imaginary wavenumber is from DFT's curvature along a direction that the optimiser's model gave, so its size is a lower limit. Stiff vibrations are the harmonic ones above 1300 cm⁻¹, of the atoms around the reacting bonds alone. Bader's charges are left out where their basins were doubtful, and on a slab with covalent bonds between like atoms, where their signs can mislead. Löwdin's are on another scale, and are too positive by the electrons that their orbitals miss, as their mean shows. A slab's gap and edges are those of the whole thin slab at its k-points, surface states and underside included, so they aren't the material's own. Those points omit Γ, so they can overstate even the slab's gap, and serve only to compare states. Where a molecule has no bound empty level, its LUMO is a state of its box. The dipole is the whole cell's, and is positive where its positive end is on top.", "in_order": [{"state": "the surface before the step", "is": "a minimum", "lengths_Å": {"Si49–Ge48": 2.38}, "stiff_vibrations_per_cm": [2160, 2167], "bonded_neighbours_Å": {"Ge48": "Si49 2.38, Si56 2.39, Si36 2.40, Si33 2.41", "Si49": "F80 1.61, Ge48 2.38, Ge41 2.38, Si52 2.41"}, "loewdin_charges_e": {"Ge48": -0.14, "Si49": 0.75, "mean of all atoms": 0.04}, "gap_eV": {"r²SCAN+rVV10": 1.65, "HSE06-D3(BJ)": 2.08}, "band_edges_from_the_vacuum_eV": {"r²SCAN+rVV10": {"highest_filled": -5.38, "lowest_empty": -3.73}, "HSE06-D3(BJ)": {"highest_filled": -5.64, "lowest_empty": -3.56}}, "dipole_e_Å": -0.08}, {"state": "the arriving gas", "is": "a molecule of HF", "lengths_Å": {"F81–H82": 0.92}, "stiff_vibrations_per_cm": [4095], "bonded_neighbours_Å": {"F81": "H82 0.92", "H82": "F81 0.92"}, "loewdin_charges_e": {"F81": -0.46, "H82": 0.53, "mean of all atoms": 0.04}, "homo_lumo_gap_eV": {"r²SCAN+rVV10": 9.73, "HSE06-D3(BJ)": 10.74}}, {"state": "the path's start", "is": "a minimum", "energy_eV": -0.37, "lengths_Å": {"Si49–F81": 3.51, "Ge48–H82": 3.26, "F81–H82": 0.93, "Si49–Ge48": 2.38}, "stiff_vibrations_per_cm": [2161, 2177, 3792], "bonded_neighbours_Å": {"Ge48": "Si49 2.38, Si56 2.39, Si36 2.39, Si33 2.40", "Si49": "F80 1.65, Ge48 2.38, Ge41 2.38, Si52 2.40", "F81": "H82 0.93", "H82": "F81 0.93"}, "loewdin_charges_e": {"Ge48": -0.12, "Si49": 0.69, "F81": -0.47, "H82": 0.49, "mean of all atoms": 0.04}, "gap_eV": {"r²SCAN+rVV10": 1.65, "HSE06-D3(BJ)": 2.07}, "dipole_e_Å": -0.06}, {"state": "the saddle", "is": "a saddle", "energy_eV": 1.1, "lengths_Å": {"Si49–F81": 1.94, "Ge48–H82": 1.94, "F81–H82": 1.06, "Si49–Ge48": 2.8}, "angles_deg": {"H82–F81–Si49": 82, "Ge48–Si49–F81": 74, "F81–H82–Ge48": 156, "Si49–Ge48–H82": 48}, "imaginary_wavenumber_per_cm": 413, "stiff_vibrations_per_cm": [1845, 2152, 2166], "bonded_neighbours_Å": {"Ge48": "H82 1.94, Si36 2.39, Si56 2.40, Si33 2.42, Si49 2.80", "Si49": "F80 1.63, F81 1.94, Ge41 2.39, Ge48 2.80, Si52 2.40", "F81": "H82 1.06, Si49 1.94", "H82": "F81 1.06, Ge48 1.94"}, "loewdin_charges_e": {"Ge48": -0.27, "Si49": 0.94, "F81": -0.37, "H82": 0.37, "mean of all atoms": 0.04}, "gap_eV": {"r²SCAN+rVV10": 1.56, "HSE06-D3(BJ)": 1.96}, "dipole_e_Å": -0.1}, {"state": "the path's end", "is": "a minimum", "energy_eV": -0.76, "lengths_Å": {"Si49–F81": 1.6, "Ge48–H82": 1.54, "F81–H82": 2.26, "Si49–Ge48": 3.53}, "stiff_vibrations_per_cm": [2033, 2155, 2181], "bonded_neighbours_Å": {"Ge48": "H82 1.54, Si36 2.37, Si56 2.38, Si33 2.38", "Si49": "F81 1.60, F80 1.61, Si52 2.38, Ge41 2.45", "F81": "Si49 1.60", "H82": "Ge48 1.54"}, "loewdin_charges_e": {"Ge48": 0.03, "Si49": 1.22, "F81": -0.47, "H82": -0.06, "mean of all atoms": 0.04}, "gap_eV": {"r²SCAN+rVV10": 1.74, "HSE06-D3(BJ)": 2.18}, "dipole_e_Å": -0.18}]}, "structures": {"about": "Positions in Å of the reacting groups and the atoms that hold them, with the vacuum along +z. The minima and saddles are r²SCAN+rVV10's. The slab is periodic in its plane, so two bonded atoms may be printed a cell apart.", "the path's start": "Si33 -0.02 5.46 12.47; Si36 2.74 2.70 12.23; Ge41 4.15 6.75 13.76; Ge48 1.40 4.00 13.74; Si49 3.26 4.89 14.93; Si52 4.96 3.19 14.95; Si56 0.50 2.17 14.98; F80 2.80 5.27 16.46; F81 0.16 5.54 16.46; H82 1.08 5.47 16.63", "the saddle": "Si33 -0.02 5.43 12.47; Si36 2.75 2.73 12.27; Ge41 4.16 6.77 13.76; Ge48 1.46 4.05 13.79; Si49 3.62 5.01 15.28; Si52 5.02 3.08 14.97; Si56 0.49 2.17 14.93; F80 4.42 5.52 16.61; F81 2.06 5.25 16.40; H82 1.57 4.86 15.55", "the path's end": "Si33 -0.08 5.46 12.39; Si36 2.75 2.71 12.21; Ge41 4.19 6.74 13.91; Ge48 1.31 3.96 13.61; Si49 3.96 5.06 15.67; Si52 5.10 3.07 15.01; Si56 0.50 2.19 14.98; F80 5.02 5.59 16.76; F81 2.66 4.94 16.58; H82 2.26 4.92 14.35"}, "run_times": ["r²SCAN+rVV10 relaxation, with the learned potential PET-MAD choosing the steps, 7 runs (80 to 82 atoms): 51 to 178 s each on 16 vCPUs (AMD EPYC, AMD EPYC 9755, Intel Xeon, Intel Xeon 6975P-C).", "r²SCAN+rVV10 single point, with a search for lower electronic states, 10 runs (80 to 82 atoms): 53 to 144 s each on 16 vCPUs (AMD EPYC, Intel Xeon).", "search for the step's paths with the learned potential PET-MAD and D3(BJ) (82 atoms): 1,355 s on 16 vCPUs (AMD EPYC).", "starts for a second search with the learned potential PET-MAD and D3(BJ) (82 atoms): 260 s on 8 vCPUs (AMD EPYC).", "searches for saddles and their ends with a learned potential, and not DFT (82 atoms): 28 s on one shared H100.", "single points on a second search's paths with the learned potential PET-MAD and D3(BJ) (82 atoms): 33 s on 4 vCPUs (AMD EPYC).", "r²SCAN+rVV10 relaxation of a molecule in the DFT code, with the learned potential PET-MAD choosing the steps (2 atoms): 11 s on 8 vCPUs (AMD EPYC).", "r²SCAN+rVV10 single point of a molecule in the DFT code, with a search for lower electronic states (2 atoms): 17 s on 8 vCPUs (AMD EPYC).", "r²SCAN+rVV10 search for saddles and their ends in the DFT code, with the learned potential PET-MAD choosing the steps (82 atoms): 695 s on 16 vCPUs (Intel Xeon 6975P-C).", "search for the lowest product with the learned potential PET-MAD and D3(BJ) (82 atoms): 212 s on 16 vCPUs (AMD EPYC).", "first guesses at the step's saddles with the learned potential PET-MAD and D3(BJ) (82 atoms): 309 s on 16 vCPUs (AMD EPYC).", "relaxations with a learned potential, and not DFT (82 atoms): 9 s on one shared H100.", "checks of the proposed structures with the learned potential PET-MAD and D3(BJ) (82 atoms): 17 s on 8 vCPUs (AMD EPYC).", "rev-vdW-DF2 single point of a molecule in the DFT code, with a search for lower electronic states (2 atoms): 9 s on 8 vCPUs (AMD EPYC).", "RPBE single point of a molecule in the DFT code, with a search for lower electronic states (2 atoms): 6 s on 8 vCPUs (AMD EPYC).", "HSE06-D3(BJ) single point of a molecule in the DFT code, with a search for lower electronic states (2 atoms): 12 s on 8 vCPUs (AMD EPYC).", "ωB97M-V single point of a molecule in the DFT code, with a search for lower electronic states (2 atoms): 30 s on 8 vCPUs (AMD EPYC).", "rev-vdW-DF2 single point, with a search for lower electronic states (80 atoms): 74 s on 16 vCPUs (Intel Xeon).", "RPBE single point, with a search for lower electronic states (80 atoms): 53 s on 16 vCPUs (AMD EPYC).", "HSE06-D3(BJ) single point, with a search for lower electronic states (80 atoms): 15 s on one H200.", "ωB97M-V single point, with a search for lower electronic states (80 atoms): 34 s on one H200.", "rev-vdW-DF2 single points on 3 structures in the DFT code, with a search for lower electronic states (82 atoms): 114 s on 16 vCPUs (AMD EPYC).", "RPBE single points on 3 structures in the DFT code, with a search for lower electronic states (82 atoms): 114 s on 16 vCPUs (AMD EPYC).", "HSE06-D3(BJ) single points on 3 structures in the DFT code, with a search for lower electronic states (82 atoms): 993 s on 16 vCPUs (AMD EPYC).", "ωB97M-V single points on 3 structures in the DFT code, with a search for lower electronic states (82 atoms): 4,151 s on 16 vCPUs (AMD EPYC).", "r²SCAN+rVV10 force constants by finite differences in the DFT code, 4 runs (80 to 82 atoms): 651 to 1,294 s each on 16 vCPUs (AMD EPYC, Intel Xeon).", "r²SCAN+rVV10 force constants by finite differences in the DFT code (2 atoms): 25 s on 8 vCPUs (AMD EPYC).", "single points of a molecule or a capped cluster in HSE06-D3(BJ), ωB97M-V, r²SCAN+rVV10, in a triple-zeta basis, in the DFT code, 5 runs (2 to 27 atoms): 3 to 70 s each on 8 vCPUs (AMD EPYC, Intel Xeon).", "CCSD(T) of a molecule or a capped cluster in a triple-zeta basis, with MP2 in a quadruple-zeta one, in the DFT code, 4 runs (25 to 27 atoms): 227 to 587 s each on 32 vCPUs (AMD EPYC, Intel Xeon).", "CCSD(T) of a molecule or a capped cluster in a triple-zeta basis, with MP2 in a quadruple-zeta one, in the DFT code (2 atoms): 4 s on 8 vCPUs (AMD EPYC)."]}